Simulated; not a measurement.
{"formula": "NbCo3", "space_group": "P6_3/mmc", "property": "magnetocrystalline anisotropy and orbital moments", "method": {"name": "r²SCAN with spin–orbit coupling, in the projected form, by second variation, summed by tetrahedra, without the spins' canting", "program": "dft", "known_error": "On 20 ferromagnetic metals in our tests, given their measured structures and orders, it had the measured easy direction for 16 and the anisotropy constant within a factor of two for 10, but another order can reverse its sign. r²SCAN has no unique form for spins that can tilt. On 60 random magnets with small cells, in the DFT code but with smearing, older PAW data and coarser k-meshes, the spin–orbit part in its multicollinear form, which we trust less, differed from the projected form's by a median of 21%, and had the other sign for 6."}, "notes": ["The anisotropy is for 0 K, and includes the dipolar energy. We haven't tested the orbital moments against measurements.", "The remaining notes are on the crystal's structure and ground state.", "r²SCAN puts the magnetic metals Cr, Fe and Co too low in energy beside many of their compounds, so one that has been made can seem unstable, most of all where that element is among its competing phases.", "r²SCAN can give a metal moments that are too large, or that the real one lacks, and can choose the wrong order."], "caution": "The crystal's structure or ground state is in some doubt; see the notes after the results.", "structure": {"cell": {"a": 5.147, "c": 4.207}, "sites": [["Nb", "2c", "1/3", "2/3", 0.25], ["Co", "6h", 0.8405, 0.681, 0.25]], "relaxed_in": "r²SCAN", "starting_structure": "a calculated one from the Materials Project"}, "values": {"anisotropy_constant_MJ_per_m3": 0.84, "anisotropy_energy_meV_per_magnetic_atom": 0.084, "easy_axis": "c", "hard_axis": "[210]", "direction_is_clear_of_the_k_point_error": true, "orbital_moments_μB": {"spins along c": {"Nb": -0.004, "Co": 0.057}, "spins along b": {"Nb": 0.003, "Co": 0.05}}}, "ground_state": {"method": "r²SCAN", "program": "dft", "energy_above_hull_meV_per_atom": 40, "magnetic_order": "antiferromagnetic"}, "notes_on_the_results": {"notes": ["In the calculated order, spins are parallel out to 2.54 Å, and opposed in 2/3 of the Co–Co pairs at 2.68 Å and in none at 3.54 Å. The real crystal's pattern can be another.", "Spin–orbit coupling is added to the collinear state by second variation. In r²SCAN the spin moments within atomic spheres are Nb ±0.10; Co ±1.24 and ±1.15 μB.", "The easiest direction is c. Spins along b cost 0.084 meV per magnetic atom more, and along [210], the hardest, 0.128. The barrier between the first two is K = 0.84 MJ/m³, to within about 0.02 from the k-points and how they are summed. The order has less symmetry than the crystal, and this is for the domain whose spins are reversed by the shortest step along [110] and kept by that along b.", "In meV per magnetic atom, the energy along b less that along c is made of +0.079 from spin–orbit coupling in second variation with smearing, +0.000 from removing the smearing and +0.005 from the dipolar fields between the atoms (without a sample's shape). Half the change in each element's spin–orbit energy is Nb +0.026, Co +0.053. That splits what two elements cause together equally between them, and would add up to the first part if second order were exact.", "Orbital moments are means over a site's atoms, projected on orthogonalised (Löwdin) atomic orbitals, in second variation, and positive where parallel to the atom's spin.", "The dipolar part is summed over the spin density of the run without spin–orbit coupling. It leaves out each atom's field on itself, taking an atom to be all the points that lie nearest to it.", "In its projected form, r²SCAN sees the spin density only along the direction that is being tested, so a tilt of the spins away from that direction has no exchange field. Symmetry lets the spins cant when they lie along some of these directions. The projected form leaves out the energy of that canting, which can exceed the whole anisotropy, and reverse its sign.", "The finest k-mesh has 1,728 points. The directions' energies are summed on it by tetrahedra, which have no smearing but converge more slowly with the k-mesh. The density, the spin and orbital moments and the elements' shares have a Gaussian smearing of 0.1 eV. The PAW data and the cutoff, of 561 eV, are the defaults of the DFT code.", "The remaining notes are on the crystal's structure and ground state.", "Another structure of this formula, one from the Materials Project in space group P6_3mc, lies 10 meV per atom below the crystal.", "In its magnetic order, a distortion strains the crystal by up to 0.3% and shifts atoms by up to 0.02 Å, which is averaged out in the structure that is given."]}, "run_times": {"this_property": ["r²SCAN single point (16 atoms, 216 k-points, spin-polarised): 26 s on 8 vCPUs (Intel Xeon).", "NumPy and SciPy, dipolar sum over the spin density: 5 s on 8 vCPUs (Intel Xeon).", "r²SCAN single point with force-theorem magnetic anisotropy, continued from the converged state (16 atoms, 216 k-points, 1,728-point k-mesh for the non-self-consistent bands, spin-polarised): 6.0 min on 8 vCPUs (Intel Xeon).", "Together these used 52 vCPU-minutes."]}}